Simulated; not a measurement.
{"material": "NiSb₂ on InAlAs₂(110)", "family": "metallic compounds on III–V and II–VI semiconductors", "design": {"semiconductor": "InAlAs2", "face": "(110)", "contact": "NiSb2"}, "name": "NiSb₂ on InAlAs₂(110)", "semiconductor": "InAlAs2", "semiconductor_face": "(110)", "contact": "NiSb2", "contact_structure": "relaxed from COD 9012553", "contact_space_group": "Pnnm", "spin": "none, so any magnetic order is left out", "terminating_element": null, "segregated_element": null, "method": "Periodic cells of alternating semiconductor and contact, each with two interfaces and its own orientation of the contact, which takes the strain. The learned potential PET-MAD chose each cell's endings and arrangement. Our DFT code then relaxed all but the semiconductor's middle in r²SCAN (PAW, 480 eV). A barrier joins r²SCAN's Fermi level to the bulk's HSE06 band edges through the electrostatic potential in that middle, with spin–orbit coupling in the valence edge. It and the interface energy are means of the cell's two interfaces. The interface energy is against the bulk semiconductor and the strained contact, whose strain energy is the learned potential's, at the chemical potentials given, which are in the middle of any range that is left free, and against the pure element for any added atoms. That with no reservoir has each cell at the potentials that favour it least, of those that the two crystals allow with the difference between the two mixed elements held as given. A relaxation has settled once its forces are under 0.12 eV/Å and the next step promises under 0.03 eV, or once they are under 0.35 eV/Å and two steps have gained under 0.03 eV.", "check_against_measurements": {"summary": "This method failed its comparison with measurements on such contacts. Against 47 published barriers of cleanly laid contacts on III–V crystals, nearly all pure metals and two on an antimony-covered face, it was 0.30 eV off (root mean square), and 0.19 eV too low on average. The difference between two contacts on one crystal was 0.22 eV off, which is worse than the 0.17 eV of predicting none, though the difference between two semiconductors under one metal did beat that. These compounds, the ordered alloys and interface energies are unchecked. So these values are this method's, and aren't known to be a real contact's.", "properties": {}}, "notes": ["arsenic's chemical potential is against its layers as r²SCAN relaxed them, which lie much further apart than in grey arsenic", "every interface is clean and at 0 K; the search lets the outer 3 to 4 Å of each crystal mix, which for a reactive metal can take up most or all of the contact, as that may be only 11 Å thick", "the search is short and can miss the lowest arrangement, and the barriers have no image lowering or band bending", "the k-mesh is shifted to leave out the zone's centre, so states at a band's very edge aren't sampled; a negative barrier means that the Fermi level lies in the band, and its size is rough", "VASP supplied the band edges' small steps from the k-mesh to the true extrema, and the spin–orbit shift", "the two mixed elements' chemical potentials differ as the energies of formation of InAs and AlAs do, or as nearly as the contact allows", "InAlAs₂ is an ordered crystal, which stands for the alloy with equal parts"], "electron_barrier_eV": 0.59, "hole_barrier_eV": 0.77, "hse06_band_gap_eV": 1.36, "interface_energy_J_per_m2": 0.87, "interface_energy_with_no_reservoir_J_per_m2": 0.94, "values_are": "means over the cells", "cells_without_a_result": 0, "barrier_standard_error_eV": 0.08, "barrier_standard_error_is": "from these cells' scatter", "chemical_potentials_against_the_elements_eV": {"In": -0.37, "Al": -0.85, "As": -0.37, "Ni": -0.29, "Sb": -0.15}, "cells": [{"contact_face": "(011)", "contact_strains_percent": [-1.8, -2.5], "area_angstrom2": 73.6, "formula": "Al18As39In21Ni12Sb28", "electron_barrier_eV": 0.44, "hole_barrier_eV": 0.92, "interface_energy_J_per_m2": 0.79, "k_mesh": [4, 4, 1], "largest_force_eV_per_angstrom": 0.04, "relaxation_settled": true, "thickest_mixed_layer_angstrom": 0.0, "contact_atoms": 40, "contact_atoms_over_3.6_angstrom_from_the_semiconductors": 28, "structure_from_the_learned_potential": {"lattice_angstrom": [[4.156, 5.901, 0.0], [-8.311, 5.901, 0.0], [-2.227, -1.687, 39.704]], "species": ["Ni", "Ni", "Ni", "Ni", "Sb", "Sb", "Sb", "Sb", "Sb", "Sb", "In", "As", "As", "In", "As", "In", "Al", "As", "Al", "As", "Al", "As", "As", "As", "As", "In", "In", "In", "Al", "Al", "Al", "As", "As", "As", "As", "As", "As", "In", "In", "In", "Al", "As", "Al", "As", "Al", "As", "As", "As", "As", "In", "In", "In", "Al", "As", "Al", "As", "Al", "As", "As", "As", "As", "In", "In", "In", "Al", "As", "Al", "As", "Al", "As", "As", "As", "As", "In", "In", "In", "Al", "As", "Al", "Al", "As", "As", "As", "In", "As", "As", "In", "In", "Sb", "Sb", "Sb", "Sb", "Sb", "Sb", "Ni", "Ni", "Ni", "Ni", "Sb", "Sb", "Sb", "Sb", "Sb", "Sb", "Sb", "Sb", "Ni", "Ni", "Ni", "Ni", "Sb", "Sb", "Sb", "Sb", "Sb", "Sb", "Sb", "Sb"], "cartesian_positions_angstrom": [[-7.236, 7.2, -17.61], [1.045, 5.805, -17.598], [-3.141, 8.732, -17.469], [-3.097, 4.3, -17.433], [-5.333, 8.063, -16.291], [-3.154, 10.988, -16.233], [1.128, 7.926, -16.256], [-0.905, 5.068, -16.221], [-1.676, 7.736, -15.669], [-4.517, 5.383, -15.606], [-6.122, 8.988, -13.703], [-0.096, 4.4, -13.62], [-4.061, 10.62, -13.563], [-2.119, 2.702, -13.6], [-4.087, 4.456, -13.175], [-2.129, 8.92, -13.161], [-0.035, 5.777, -11.488], [-6.194, 7.39, -11.555], [-4.074, 11.886, -11.451], [2.045, 7.128, -11.464], [-4.184, 5.987, -11.293], [-2.057, 7.181, -11.28], [-4.112, 10.498, -9.383], [-0.022, 4.502, -9.373], [-4.157, 4.553, -9.299], [-2.107, 2.904, -9.392], [-6.199, 8.896, -9.385], [-2.067, 8.864, -9.256], [0.001, 5.875, -7.281], [-4.144, 11.815, -7.272], [-4.162, 5.91, -7.238], [-6.223, 7.276, -7.309], [2.07, 7.236, -7.292], [-2.072, 7.223, -7.239], [-4.156, 4.554, -5.194], [-4.156, 10.455, -5.194], [0.0, 4.554, -5.194], [-2.078, 8.852, -5.194], [2.078, 2.951, -5.194], [-2.078, 2.951, -5.194], [-4.156, 5.901, -3.117], [-2.078, 7.249, -3.117], [4.156, 5.901, -3.117], [-6.233, 7.249, -3.117], [0.0, 5.901, -3.117], [2.078, 7.249, -3.117], [-4.156, 4.554, -1.039], [-4.156, 10.455, -1.039], [0.0, 4.554, -1.039], [-2.078, 8.852, -1.039], [2.078, 2.951, -1.039], [-2.078, 2.951, -1.039], [-4.156, 5.901, 1.039], [-2.078, 7.249, 1.039], [4.156, 5.901, 1.039], [-6.233, 7.249, 1.039], [0.0, 5.901, 1.039], [2.078, 7.249, 1.039], [-4.156, 4.554, 3.117], [-4.156, 10.455, 3.117], [0.0, 4.554, 3.117], [-2.078, 8.852, 3.117], [-6.233, 8.852, 3.117], [-2.078, 2.951, 3.117], [-4.156, 5.901, 5.194], [-2.078, 7.249, 5.194], [4.156, 5.901, 5.194], [-6.233, 7.249, 5.194], [0.0, 5.901, 5.194], [2.078, 7.249, 5.194], [-4.159, 10.446, 7.244], [-4.178, 4.51, 7.282], [0.02, 4.588, 7.307], [-6.234, 8.877, 7.211], [-2.063, 2.972, 7.277], [-2.102, 8.808, 7.306], [-4.195, 11.897, 9.22], [-6.22, 7.182, 9.222], [0.061, 5.982, 9.371], [-4.196, 5.772, 9.403], [-2.125, 7.136, 9.383], [2.1, 7.386, 9.465], [-4.115, 10.361, 11.096], [-6.316, 8.93, 11.094], [0.069, 4.734, 11.492], [-4.254, 4.392, 11.541], [-2.138, 8.621, 11.514], [-1.969, 3.072, 11.622], [-4.548, 11.244, 13.537], [-5.866, 7.714, 13.591], [0.946, 5.122, 14.177], [-5.026, 5.047, 14.156], [-3.084, 7.958, 14.16], [-1.135, 2.114, 14.193], [-3.093, 10.218, 15.361], [1.014, 2.853, 15.399], [1.086, 7.222, 15.537], [-3.091, 5.824, 15.504], [-7.133, 6.51, 16.669], [-2.945, 3.575, 16.613], [-5.266, 9.629, 16.66], [-1.074, 6.664, 16.656], [-2.081, 9.203, 17.53], [2.081, 6.23, 17.651], [-4.426, 6.427, 17.583], [-0.249, 3.474, 17.599], [-0.057, 1.244, 18.846], [-4.237, 4.203, 18.777], [-4.225, 8.625, 18.779], [-0.081, 5.685, 18.843], [-4.009, 10.801, 20.006], [0.108, 7.902, 20.071], [-6.357, 8.06, 20.061], [-2.253, 5.128, 20.021], [-3.227, 7.67, 20.954], [0.958, 4.692, 20.977], [-5.455, 4.817, 20.952], [-1.321, 1.884, 21.018]]}, "structure_relaxed_in_r2scan": {"lattice_angstrom": [[4.156, 5.901, 0.0], [-8.311, 5.901, 0.0], [-2.238, -1.683, 39.734]], "species": ["Ni", "Ni", "Ni", "Ni", "Sb", "Sb", "Sb", "Sb", "Sb", "Sb", "In", "As", "As", "In", "As", "In", "Al", "As", "Al", "As", "Al", "As", "As", "As", "As", "In", "In", "In", "Al", "Al", "Al", "As", "As", "As", "As", "As", "As", "In", "In", "In", "Al", "As", "Al", "As", "Al", "As", "As", "As", "As", "In", "In", "In", "Al", "As", "Al", "As", "Al", "As", "As", "As", "As", "In", "In", "In", "Al", "As", "Al", "As", "Al", "As", "As", "As", "As", "In", "In", "In", "Al", "As", "Al", "Al", "As", "As", "As", "In", "As", "As", "In", "In", "Sb", "Sb", "Sb", "Sb", "Sb", "Sb", "Ni", "Ni", "Ni", "Ni", "Sb", "Sb", "Sb", "Sb", "Sb", "Sb", "Sb", "Sb", "Ni", "Ni", "Ni", "Ni", "Sb", "Sb", "Sb", "Sb", "Sb", "Sb", "Sb", "Sb"], "cartesian_positions_angstrom": [[-7.215, 7.202, -17.642], [1.04, 5.83, -17.633], [-3.132, 8.731, -17.496], [-3.092, 4.3, -17.451], [-5.323, 8.053, -16.293], [-3.133, 10.988, -16.316], [1.132, 7.936, -16.258], [-0.934, 5.118, -16.318], [-1.688, 7.767, -15.671], [-4.502, 5.355, -15.622], [-6.128, 9.0, -13.693], [-0.096, 4.442, -13.629], [-4.082, 10.647, -13.565], [-2.096, 2.716, -13.604], [-4.095, 4.444, -13.176], [-2.167, 8.942, -13.155], [-0.034, 5.768, -11.493], [-6.206, 7.377, -11.544], [-4.081, 11.858, -11.44], [2.044, 7.129, -11.454], [-4.188, 5.988, -11.304], [-2.058, 7.183, -11.279], [-4.118, 10.492, -9.359], [-0.023, 4.51, -9.361], [-4.157, 4.556, -9.3], [-2.107, 2.906, -9.411], [-6.205, 8.889, -9.4], [-2.068, 8.858, -9.271], [-0.0, 5.88, -7.285], [-4.147, 11.818, -7.273], [-4.163, 5.91, -7.247], [-6.225, 7.28, -7.302], [2.069, 7.247, -7.289], [-2.075, 7.229, -7.233], [-4.156, 4.554, -5.194], [-4.156, 10.455, -5.194], [0.0, 4.554, -5.194], [-2.078, 8.852, -5.194], [2.078, 2.951, -5.194], [-2.078, 2.951, -5.194], [-4.156, 5.901, -3.117], [-2.078, 7.249, -3.117], [4.156, 5.901, -3.117], [-6.233, 7.249, -3.117], [0.0, 5.901, -3.117], [2.078, 7.249, -3.117], [-4.156, 4.554, -1.039], [-4.156, 10.455, -1.039], [0.0, 4.554, -1.039], [-2.078, 8.852, -1.039], [2.078, 2.951, -1.039], [-2.078, 2.951, -1.039], [-4.156, 5.901, 1.039], [-2.078, 7.249, 1.039], [4.156, 5.901, 1.039], [-6.233, 7.249, 1.039], [0.0, 5.901, 1.039], [2.078, 7.249, 1.039], [-4.156, 4.554, 3.117], [-4.156, 10.455, 3.117], [0.0, 4.554, 3.117], [-2.078, 8.852, 3.117], [-6.233, 8.852, 3.117], [-2.078, 2.951, 3.117], [-4.156, 5.901, 5.194], [-2.078, 7.249, 5.194], [4.156, 5.901, 5.194], [-6.233, 7.249, 5.194], [0.0, 5.901, 5.194], [2.078, 7.249, 5.194], [-4.155, 10.449, 7.235], [-4.175, 4.517, 7.27], [0.022, 4.587, 7.29], [-6.231, 8.872, 7.226], [-2.062, 2.972, 7.29], [-2.098, 8.808, 7.322], [-4.198, 11.896, 9.224], [-6.221, 7.179, 9.215], [0.065, 5.972, 9.362], [-4.187, 5.771, 9.405], [-2.118, 7.14, 9.371], [2.098, 7.387, 9.453], [-4.113, 10.343, 11.076], [-6.328, 8.929, 11.097], [0.07, 4.747, 11.484], [-4.249, 4.419, 11.528], [-2.119, 8.626, 11.523], [-1.965, 3.08, 11.627], [-4.53, 11.222, 13.537], [-5.853, 7.744, 13.607], [0.96, 5.106, 14.209], [-5.041, 5.083, 14.195], [-3.053, 7.965, 14.175], [-1.121, 2.097, 14.208], [-3.096, 10.223, 15.371], [1.02, 2.848, 15.415], [1.097, 7.212, 15.55], [-3.092, 5.824, 15.517], [-7.132, 6.52, 16.69], [-2.948, 3.58, 16.626], [-5.262, 9.645, 16.672], [-1.069, 6.663, 16.684], [-2.09, 9.208, 17.533], [2.07, 6.226, 17.652], [-4.415, 6.407, 17.57], [-0.248, 3.467, 17.603], [-0.065, 1.224, 18.868], [-4.248, 4.2, 18.783], [-4.227, 8.613, 18.781], [-0.093, 5.671, 18.864], [-4.024, 10.785, 20.026], [0.092, 7.899, 20.082], [-6.348, 8.04, 20.056], [-2.274, 5.123, 20.047], [-3.236, 7.678, 20.96], [0.971, 4.664, 20.968], [-5.453, 4.81, 20.961], [-1.337, 1.898, 21.023]]}}, {"contact_face": "(110)", "contact_strains_percent": [1.7, 1.6], "area_angstrom2": 98.1, "formula": "Al24As52In29Ni18Sb44", "electron_barrier_eV": 0.74, "hole_barrier_eV": 0.63, "interface_energy_J_per_m2": 0.89, "k_mesh": [4, 2, 1], "largest_force_eV_per_angstrom": 0.105, "relaxation_settled": true, "thickest_mixed_layer_angstrom": 0.1, "contact_atoms": 62, "contact_atoms_over_3.6_angstrom_from_the_semiconductors": 49, "structure_from_the_learned_potential": {"lattice_angstrom": [[8.311, 0.0, 0.0], [0.0, 11.803, 0.0], [-2.509, -0.346, 42.353]], "species": ["Sb", "Sb", "Sb", "Sb", "Sb", "Sb", "Sb", "Sb", "Sb", "Sb", "In", "In", "As", "In", "As", "As", "In", "As", "In", "As", "As", "Al", "Al", "Al", "As", "Al", "As", "As", "As", "As", "As", "In", "In", "In", "In", "Al", "Al", "Al", "Al", "As", "As", "As", "As", "As", "As", "As", "As", "In", "In", "In", "In", "Al", "As", "Al", "As", "Al", "As", "Al", "As", "As", "As", "As", "As", "In", "In", "In", "In", "Al", "As", "Al", "As", "Al", "As", "Al", "As", "As", "As", "As", "As", "In", "In", "In", "In", "Al", "As", "Al", "As", "Al", "As", "Al", "As", "As", "As", "As", "As", "In", "In", "In", "In", "Al", "Al", "Al", "Al", "As", "As", "As", "As", "In", "As", "As", "In", "As", "In", "As", "In", "Sb", "Sb", "Sb", "Sb", "Sb", "Sb", "Sb", "Ni", "Ni", "Ni", "Ni", "Ni", "Ni", "Sb", "Sb", "Sb", "Sb", "Sb", "Sb", "Sb", "Sb", "Sb", "Sb", "Sb", "Sb", "Sb", "Sb", "Sb", "Ni", "Ni", "Ni", "Ni", "Ni", "Ni", "Sb", "Sb", "Sb", "Sb", "Sb", "Sb", "Sb", "Sb", "Sb", "Sb", "Sb", "Sb", "Ni", "Ni", "Ni", "Ni", "Ni", "Ni"], "cartesian_positions_angstrom": [[0.258, 1.193, -17.884], [0.344, 5.172, -17.746], [0.221, 9.096, -17.782], [3.058, 11.1, -16.887], [3.134, 7.125, -16.712], [3.062, 3.097, -16.811], [5.873, 11.418, -16.258], [5.859, 2.554, -16.201], [6.09, 7.303, -16.053], [0.426, 6.412, -15.07], [1.063, 0.598, -15.126], [6.124, 8.971, -13.637], [4.074, 4.819, -13.629], [2.251, 2.905, -13.651], [8.32, 10.477, -13.516], [0.135, 4.488, -13.298], [6.118, 3.256, -13.406], [4.033, 10.519, -13.606], [2.033, 8.839, -13.327], [6.244, 7.262, -11.548], [6.225, 1.341, -11.569], [4.172, 5.855, -11.428], [8.333, 11.809, -11.44], [4.14, 11.739, -11.462], [2.108, 1.348, -11.464], [-0.004, 5.914, -11.302], [2.09, 7.2, -11.319], [8.294, 10.484, -9.35], [4.182, 4.547, -9.335], [4.187, 10.466, -9.342], [8.292, 4.518, -9.294], [6.242, 8.831, -9.418], [6.22, 2.894, -9.405], [2.095, 2.954, -9.376], [2.081, 8.909, -9.312], [4.165, 5.903, -7.268], [8.304, 5.904, -7.255], [8.31, 11.809, -7.264], [4.161, 11.806, -7.265], [6.236, 7.262, -7.296], [6.234, 1.348, -7.281], [2.083, 1.349, -7.285], [2.079, 7.247, -7.273], [8.311, 10.455, -5.194], [8.311, 4.554, -5.194], [4.156, 10.455, -5.194], [4.156, 4.554, -5.194], [6.233, 8.852, -5.194], [6.233, 2.951, -5.194], [2.078, 8.852, -5.194], [2.078, 2.951, -5.194], [8.311, 0.0, -3.117], [6.233, 7.249, -3.117], [8.311, 5.901, -3.117], [6.233, 1.348, -3.117], [4.156, 0.0, -3.117], [2.078, 7.249, -3.117], [4.156, 5.901, -3.117], [2.078, 1.348, -3.117], [8.311, 10.455, -1.039], [8.311, 4.554, -1.039], [4.156, 10.455, -1.039], [4.156, 4.554, -1.039], [6.233, 8.852, -1.039], [6.233, 2.951, -1.039], [2.078, 8.852, -1.039], [2.078, 2.951, -1.039], [8.311, 0.0, 1.039], [6.233, 7.249, 1.039], [8.311, 5.901, 1.039], [6.233, 1.348, 1.039], [4.156, 0.0, 1.039], [2.078, 7.249, 1.039], [4.156, 5.901, 1.039], [2.078, 1.348, 1.039], [8.311, 10.455, 3.117], [8.311, 4.554, 3.117], [4.156, 10.455, 3.117], [4.156, 4.554, 3.117], [6.233, 8.852, 3.117], [6.233, 2.951, 3.117], [2.078, 8.852, 3.117], [2.078, 2.951, 3.117], [8.311, 0.0, 5.194], [6.233, 7.249, 5.194], [8.311, 5.901, 5.194], [6.233, 1.348, 5.194], [4.156, 0.0, 5.194], [2.078, 7.249, 5.194], [4.156, 5.901, 5.194], [2.078, 1.348, 5.194], [8.315, 4.504, 7.248], [4.148, 10.471, 7.248], [4.143, 4.524, 7.268], [8.323, 10.484, 7.282], [2.081, 8.857, 7.283], [6.234, 8.885, 7.26], [2.085, 2.903, 7.312], [6.217, 2.924, 7.29], [-0.009, 5.932, 9.251], [4.148, 11.735, 9.351], [4.135, 5.824, 9.372], [0.009, 11.834, 9.361], [2.083, 7.222, 9.331], [6.191, 7.195, 9.253], [2.092, 1.385, 9.503], [6.213, 1.335, 9.436], [6.189, 3.249, 11.235], [4.267, 10.141, 11.289], [-0.016, 4.81, 11.417], [2.193, 3.23, 11.481], [0.054, 10.303, 11.291], [6.409, 8.554, 11.466], [4.213, 4.859, 11.64], [2.124, 8.574, 11.592], [3.649, 0.396, 12.813], [7.329, 11.2, 13.683], [7.291, 6.622, 13.479], [7.181, 2.299, 13.796], [1.793, 7.031, 14.1], [1.66, 2.8, 14.374], [1.742, 10.861, 14.52], [6.142, 2.786, 16.014], [6.164, 6.69, 15.879], [6.204, 10.661, 16.042], [2.007, 0.941, 16.153], [1.993, 4.842, 15.884], [2.04, 8.764, 15.967], [4.546, 4.754, 15.392], [4.638, 8.7, 15.386], [4.55, 0.798, 15.566], [7.798, 0.847, 16.703], [7.781, 4.772, 16.486], [7.788, 8.663, 16.461], [2.254, 2.943, 17.671], [2.227, 6.768, 17.568], [2.275, 10.683, 17.69], [5.074, 2.905, 18.299], [5.051, 6.757, 18.184], [5.106, 10.678, 18.32], [7.864, 0.887, 19.542], [7.846, 4.829, 19.378], [7.86, 8.701, 19.362], [1.17, 2.897, 19.973], [1.179, 6.763, 19.938], [1.164, 10.674, 19.969], [5.325, 0.893, 19.969], [5.328, 4.833, 19.963], [5.333, 8.695, 19.931], [2.785, 0.891, 20.406], [2.809, 4.837, 20.552], [2.798, 8.705, 20.5], [5.547, 2.871, 21.652], [5.592, 6.784, 21.635], [5.559, 10.67, 21.583], [8.382, 2.919, 22.281], [8.408, 6.769, 22.296], [8.37, 10.66, 22.279], [2.836, 0.864, 23.283], [2.896, 4.817, 23.446], [2.87, 8.72, 23.398], [4.49, 2.839, 23.968], [4.513, 6.793, 23.908], [4.451, 10.712, 23.823], [0.292, 0.889, 23.788], [0.391, 4.833, 23.987], [0.315, 8.708, 23.94]]}, "structure_relaxed_in_r2scan": {"lattice_angstrom": [[8.311, 0.0, 0.0], [0.0, 11.803, 0.0], [-2.539, -0.354, 42.38]], "species": ["Sb", "Sb", "Sb", "Sb", "Sb", "Sb", "Sb", "Sb", "Sb", "Sb", "In", "In", "As", "In", "As", "As", "In", "As", "In", "As", "As", "Al", "Al", "Al", "As", "Al", "As", "As", "As", "As", "As", "In", "In", "In", "In", "Al", "Al", "Al", "Al", "As", "As", "As", "As", "As", "As", "As", "As", "In", "In", "In", "In", "Al", "As", "Al", "As", "Al", "As", "Al", "As", "As", "As", "As", "As", "In", "In", "In", "In", "Al", "As", "Al", "As", "Al", "As", "Al", "As", "As", "As", "As", "As", "In", "In", "In", "In", "Al", "As", "Al", "As", "Al", "As", "Al", "As", "As", "As", "As", "As", "In", "In", "In", "In", "Al", "Al", "Al", "Al", "As", "As", "As", "As", "In", "As", "As", "In", "As", "In", "As", "In", "Sb", "Sb", "Sb", "Sb", "Sb", "Sb", "Sb", "Ni", "Ni", "Ni", "Ni", "Ni", "Ni", "Sb", "Sb", "Sb", "Sb", "Sb", "Sb", "Sb", "Sb", "Sb", "Sb", "Sb", "Sb", "Sb", "Sb", "Sb", "Ni", "Ni", "Ni", "Ni", "Ni", "Ni", "Sb", "Sb", "Sb", "Sb", "Sb", "Sb", "Sb", "Sb", "Sb", "Sb", "Sb", "Sb", "Ni", "Ni", "Ni", "Ni", "Ni", "Ni"], "cartesian_positions_angstrom": [[0.286, 1.216, -17.947], [0.342, 5.165, -17.774], [0.296, 9.115, -17.911], [3.092, 11.09, -16.886], [3.09, 7.06, -16.744], [3.057, 3.11, -16.834], [5.897, 11.427, -16.297], [5.863, 2.564, -16.226], [6.035, 7.257, -16.037], [0.339, 6.36, -15.098], [1.096, 0.548, -15.151], [6.101, 8.957, -13.673], [4.072, 4.807, -13.641], [2.267, 2.879, -13.669], [8.283, 10.488, -13.505], [0.138, 4.448, -13.298], [6.118, 3.242, -13.423], [4.045, 10.549, -13.575], [2.043, 8.952, -13.213], [6.241, 7.266, -11.561], [6.217, 1.352, -11.554], [4.179, 5.842, -11.435], [8.322, 11.816, -11.424], [4.137, 11.751, -11.434], [2.098, 1.36, -11.458], [-0.006, 5.905, -11.322], [2.093, 7.197, -11.326], [8.289, 10.472, -9.345], [4.176, 4.547, -9.333], [4.183, 10.459, -9.33], [8.287, 4.521, -9.295], [6.236, 8.826, -9.429], [6.218, 2.903, -9.405], [2.088, 2.966, -9.379], [2.079, 8.907, -9.316], [4.167, 5.905, -7.269], [8.3, 5.906, -7.257], [8.308, 11.81, -7.266], [4.16, 11.809, -7.262], [6.235, 7.27, -7.298], [6.233, 1.356, -7.283], [2.079, 1.357, -7.289], [2.078, 7.251, -7.276], [8.311, 10.455, -5.194], [8.311, 4.554, -5.194], [4.156, 10.455, -5.194], [4.156, 4.554, -5.194], [6.233, 8.852, -5.194], [6.233, 2.951, -5.194], [2.078, 8.852, -5.194], [2.078, 2.951, -5.194], [8.311, 0.0, -3.117], [6.233, 7.249, -3.117], [8.311, 5.901, -3.117], [6.233, 1.348, -3.117], [4.156, 0.0, -3.117], [2.078, 7.249, -3.117], [4.156, 5.901, -3.117], [2.078, 1.348, -3.117], [8.311, 10.455, -1.039], [8.311, 4.554, -1.039], [4.156, 10.455, -1.039], [4.156, 4.554, -1.039], [6.233, 8.852, -1.039], [6.233, 2.951, -1.039], [2.078, 8.852, -1.039], [2.078, 2.951, -1.039], [8.311, 0.0, 1.039], [6.233, 7.249, 1.039], [8.311, 5.901, 1.039], [6.233, 1.348, 1.039], [4.156, 0.0, 1.039], [2.078, 7.249, 1.039], [4.156, 5.901, 1.039], [2.078, 1.348, 1.039], [8.311, 10.455, 3.117], [8.311, 4.554, 3.117], [4.156, 10.455, 3.117], [4.156, 4.554, 3.117], [6.233, 8.852, 3.117], [6.233, 2.951, 3.117], [2.078, 8.852, 3.117], [2.078, 2.951, 3.117], [8.311, 0.0, 5.194], [6.233, 7.249, 5.194], [8.311, 5.901, 5.194], [6.233, 1.348, 5.194], [4.156, 0.0, 5.194], [2.078, 7.249, 5.194], [4.156, 5.901, 5.194], [2.078, 1.348, 5.194], [8.316, 4.493, 7.233], [4.146, 10.472, 7.248], [4.143, 4.512, 7.256], [8.325, 10.479, 7.275], [2.084, 8.858, 7.285], [6.235, 8.89, 7.26], [2.085, 2.894, 7.32], [6.218, 2.912, 7.299], [-0.005, 5.924, 9.233], [4.141, 11.735, 9.361], [4.139, 5.822, 9.353], [0.01, 11.822, 9.361], [2.087, 7.223, 9.324], [6.197, 7.191, 9.234], [2.085, 1.392, 9.52], [6.213, 1.33, 9.442], [6.186, 3.24, 11.251], [4.255, 10.113, 11.278], [-0.023, 4.81, 11.4], [2.175, 3.258, 11.489], [0.058, 10.276, 11.284], [6.407, 8.54, 11.458], [4.212, 4.863, 11.62], [2.114, 8.548, 11.614], [3.65, 0.361, 12.819], [7.327, 11.209, 13.669], [7.242, 6.618, 13.483], [7.192, 2.305, 13.812], [1.745, 7.038, 14.112], [1.666, 2.811, 14.369], [1.729, 10.874, 14.512], [6.161, 2.789, 16.03], [6.174, 6.697, 15.936], [6.232, 10.68, 16.058], [2.016, 0.947, 16.155], [1.995, 4.839, 15.886], [2.04, 8.798, 15.972], [4.57, 4.751, 15.403], [4.672, 8.711, 15.356], [4.544, 0.805, 15.585], [7.829, 0.848, 16.702], [7.786, 4.775, 16.478], [7.793, 8.677, 16.436], [2.274, 2.953, 17.672], [2.232, 6.793, 17.56], [2.294, 10.701, 17.7], [5.1, 2.893, 18.312], [5.053, 6.769, 18.207], [5.135, 10.699, 18.318], [7.863, 0.884, 19.551], [7.848, 4.823, 19.382], [7.859, 8.699, 19.362], [1.178, 2.899, 19.977], [1.178, 6.763, 19.926], [1.167, 10.667, 19.973], [5.327, 0.892, 19.983], [5.336, 4.837, 19.97], [5.333, 8.708, 19.936], [2.789, 0.888, 20.41], [2.824, 4.851, 20.536], [2.809, 8.7, 20.506], [5.528, 2.859, 21.661], [5.592, 6.806, 21.659], [5.551, 10.674, 21.59], [8.379, 2.903, 22.278], [8.438, 6.76, 22.291], [8.364, 10.643, 22.276], [2.8, 0.844, 23.305], [2.885, 4.827, 23.439], [2.841, 8.72, 23.417], [4.441, 2.822, 23.953], [4.489, 6.814, 23.929], [4.431, 10.706, 23.814], [0.262, 0.871, 23.813], [0.378, 4.813, 23.955], [0.319, 8.689, 23.947]]}}, {"contact_face": "(010)", "contact_strains_percent": [-1.9, -6.8], "area_angstrom2": 73.6, "formula": "Al18As39In21Ni21Sb41", "electron_barrier_eV": 0.6, "hole_barrier_eV": 0.76, "interface_energy_J_per_m2": 0.94, "k_mesh": [4, 4, 1], "largest_force_eV_per_angstrom": 0.073, "relaxation_settled": true, "thickest_mixed_layer_angstrom": 0.0, "contact_atoms": 62, "contact_atoms_over_3.6_angstrom_from_the_semiconductors": 50, "structure_from_the_learned_potential": {"lattice_angstrom": [[4.156, 5.901, 0.0], [-8.311, 5.901, 0.0], [4.922, -0.741, 45.075]], "species": ["Sb", "Sb", "Sb", "Sb", "Sb", "Sb", "Sb", "Sb", "Ni", "Ni", "Ni", "Ni", "Sb", "Sb", "Sb", "Sb", "Ni", "In", "As", "As", "In", "As", "In", "As", "Al", "Al", "Al", "As", "As", "As", "As", "In", "As", "In", "In", "Al", "Al", "Al", "As", "As", "As", "As", "As", "As", "In", "In", "In", "Al", "As", "Al", "As", "Al", "As", "As", "As", "As", "In", "In", "In", "Al", "As", "Al", "As", "Al", "As", "As", "As", "As", "In", "In", "In", "Al", "As", "Al", "As", "Al", "As", "As", "As", "As", "In", "In", "In", "Al", "Al", "Al", "As", "As", "As", "As", "In", "In", "In", "As", "As", "Sb", "Sb", "Sb", "Sb", "Sb", "Ni", "Ni", "Ni", "Ni", "Sb", "Sb", "Sb", "Sb", "Sb", "Sb", "Sb", "Sb", "Ni", "Ni", "Ni", "Ni", "Sb", "Sb", "Sb", "Sb", "Sb", "Sb", "Sb", "Sb", "Ni", "Ni", "Ni", "Ni", "Sb", "Sb", "Sb", "Sb", "Sb", "Sb", "Sb", "Sb", "Ni", "Ni", "Ni", "Ni"], "cartesian_positions_angstrom": [[-8.169, 6.267, -19.227], [-6.062, 9.283, -19.206], [-1.905, 6.245, -19.167], [-3.948, 3.314, -19.071], [1.113, 6.341, -17.878], [-5.055, 6.354, -17.697], [-2.8, 9.162, -17.689], [-0.732, 3.23, -17.613], [-7.314, 5.617, -17.028], [-5.141, 8.756, -16.996], [-1.068, 5.599, -16.919], [-3.057, 2.677, -16.711], [-3.293, 5.034, -15.863], [1.156, 1.898, -15.852], [-1.125, 7.775, -15.737], [3.145, 5.052, -15.677], [0.954, 6.266, -15.367], [-2.081, 2.552, -14.062], [-0.08, 4.777, -13.753], [-3.932, 4.504, -13.306], [-2.001, 9.008, -13.359], [-4.281, 10.237, -13.265], [1.739, 2.993, -13.175], [2.105, 7.286, -11.59], [0.033, 5.898, -11.529], [-4.077, 5.986, -11.374], [-4.244, 11.752, -11.329], [-2.01, 7.3, -11.39], [-6.283, 7.111, -11.346], [0.014, 4.574, -9.412], [-4.122, 4.578, -9.345], [-2.055, 2.954, -9.456], [-4.192, 10.408, -9.28], [-2.052, 8.894, -9.307], [-6.274, 8.815, -9.309], [0.015, 5.893, -7.294], [-4.137, 5.907, -7.259], [-4.184, 11.808, -7.249], [2.073, 7.28, -7.322], [-2.059, 7.248, -7.267], [-6.241, 7.217, -7.247], [-4.156, 4.554, -5.194], [-4.156, 10.455, -5.194], [0.0, 4.554, -5.194], [-2.078, 8.852, -5.194], [2.078, 2.951, -5.194], [-2.078, 2.951, -5.194], [-4.156, 5.901, -3.117], [-2.078, 7.249, -3.117], [4.156, 5.901, -3.117], [-6.233, 7.249, -3.117], [0.0, 5.901, -3.117], [2.078, 7.249, -3.117], [-4.156, 4.554, -1.039], [-4.156, 10.455, -1.039], [0.0, 4.554, -1.039], [-2.078, 8.852, -1.039], [2.078, 2.951, -1.039], [-2.078, 2.951, -1.039], [-4.156, 5.901, 1.039], [-2.078, 7.249, 1.039], [4.156, 5.901, 1.039], [-6.233, 7.249, 1.039], [0.0, 5.901, 1.039], [2.078, 7.249, 1.039], [-4.156, 4.554, 3.117], [-4.156, 10.455, 3.117], [0.0, 4.554, 3.117], [-2.078, 8.852, 3.117], [-6.233, 8.852, 3.117], [-2.078, 2.951, 3.117], [-4.156, 5.901, 5.194], [-2.078, 7.249, 5.194], [4.156, 5.901, 5.194], [-6.233, 7.249, 5.194], [0.0, 5.901, 5.194], [2.078, 7.249, 5.194], [-4.162, 4.54, 7.231], [-4.16, 10.441, 7.262], [0.002, 4.56, 7.302], [-2.087, 8.847, 7.264], [-2.075, 2.952, 7.275], [-6.239, 8.831, 7.306], [-4.186, 5.905, 9.262], [-4.152, 11.714, 9.375], [0.004, 5.913, 9.383], [-2.09, 7.237, 9.362], [2.104, 7.199, 9.337], [-6.26, 7.242, 9.421], [-4.187, 4.394, 11.206], [-2.364, 8.941, 11.343], [-2.018, 2.896, 11.365], [-6.162, 8.899, 11.487], [0.011, 4.566, 11.479], [-4.263, 10.695, 11.59], [-3.366, 6.144, 13.0], [-5.737, 7.352, 13.992], [-0.134, 5.602, 14.068], [-2.306, 2.559, 14.167], [-2.553, 9.477, 14.324], [-2.356, 4.936, 15.072], [-0.368, 7.941, 15.241], [-6.647, 5.761, 15.752], [-4.538, 8.696, 15.79], [-0.6, 1.026, 16.007], [1.896, 4.517, 16.019], [-4.524, 4.37, 16.17], [-2.52, 7.166, 16.212], [-5.681, 7.275, 17.563], [-1.4, 4.244, 17.391], [-3.54, 10.202, 17.597], [0.56, 7.267, 17.484], [-5.411, 4.915, 18.497], [-1.309, 1.939, 18.366], [-3.373, 7.824, 18.497], [0.795, 4.92, 18.377], [0.888, 2.62, 19.386], [-3.129, 5.474, 19.344], [2.99, 5.556, 19.397], [-1.126, 8.481, 19.414], [-6.334, 5.56, 20.764], [-2.165, 2.567, 20.733], [-4.26, 8.476, 20.771], [-0.085, 5.54, 20.734], [-6.518, 7.888, 21.7], [-2.328, 4.898, 21.7], [-4.431, 10.815, 21.694], [-0.259, 7.864, 21.72], [-0.442, 1.344, 22.659], [-4.593, 4.308, 22.633], [1.623, 4.313, 22.662], [-2.512, 7.232, 22.657], [-5.648, 7.301, 24.03], [-1.476, 4.271, 24.023], [-3.585, 10.18, 24.004], [0.615, 7.255, 24.04], [-5.498, 4.95, 24.905], [-1.271, 1.946, 24.991], [-3.383, 7.865, 24.971], [0.752, 4.914, 24.989]]}, "structure_relaxed_in_r2scan": {"lattice_angstrom": [[4.156, 5.901, 0.0], [-8.311, 5.901, 0.0], [4.952, -0.754, 45.061]], "species": ["Sb", "Sb", "Sb", "Sb", "Sb", "Sb", "Sb", "Sb", "Ni", "Ni", "Ni", "Ni", "Sb", "Sb", "Sb", "Sb", "Ni", "In", "As", "As", "In", "As", "In", "As", "Al", "Al", "Al", "As", "As", "As", "As", "In", "As", "In", "In", "Al", "Al", "Al", "As", "As", "As", "As", "As", "As", "In", "In", "In", "Al", "As", "Al", "As", "Al", "As", "As", "As", "As", "In", "In", "In", "Al", "As", "Al", "As", "Al", "As", "As", "As", "As", "In", "In", "In", "Al", "As", "Al", "As", "Al", "As", "As", "As", "As", "In", "In", "In", "Al", "Al", "Al", "As", "As", "As", "As", "In", "In", "In", "As", "As", "Sb", "Sb", "Sb", "Sb", "Sb", "Ni", "Ni", "Ni", "Ni", "Sb", "Sb", "Sb", "Sb", "Sb", "Sb", "Sb", "Sb", "Ni", "Ni", "Ni", "Ni", "Sb", "Sb", "Sb", "Sb", "Sb", "Sb", "Sb", "Sb", "Ni", "Ni", "Ni", "Ni", "Sb", "Sb", "Sb", "Sb", "Sb", "Sb", "Sb", "Sb", "Ni", "Ni", "Ni", "Ni"], "cartesian_positions_angstrom": [[-8.195, 6.279, -19.232], [-6.1, 9.294, -19.206], [-1.906, 6.249, -19.184], [-3.971, 3.318, -19.082], [1.114, 6.316, -17.892], [-5.076, 6.358, -17.696], [-2.843, 9.162, -17.726], [-0.721, 3.217, -17.587], [-7.348, 5.602, -17.04], [-5.174, 8.77, -16.983], [-1.07, 5.608, -16.946], [-3.082, 2.681, -16.771], [-3.277, 5.021, -15.894], [1.152, 1.849, -15.788], [-1.118, 7.775, -15.782], [3.136, 5.069, -15.643], [0.94, 6.247, -15.37], [-2.074, 2.492, -14.096], [-0.082, 4.765, -13.729], [-3.907, 4.486, -13.325], [-1.98, 8.998, -13.392], [-4.266, 10.221, -13.256], [1.75, 3.006, -13.149], [2.108, 7.295, -11.573], [0.039, 5.901, -11.528], [-4.068, 5.988, -11.394], [-4.24, 11.754, -11.33], [-2.002, 7.314, -11.392], [-6.274, 7.114, -11.331], [0.019, 4.581, -9.403], [-4.116, 4.586, -9.35], [-2.052, 2.96, -9.454], [-4.186, 10.412, -9.278], [-2.049, 8.899, -9.318], [-6.266, 8.819, -9.311], [0.015, 5.899, -7.292], [-4.136, 5.911, -7.264], [-4.182, 11.809, -7.251], [2.075, 7.288, -7.319], [-2.058, 7.26, -7.27], [-6.241, 7.225, -7.244], [-4.156, 4.554, -5.194], [-4.156, 10.455, -5.194], [0.0, 4.554, -5.194], [-2.078, 8.852, -5.194], [2.078, 2.951, -5.194], [-2.078, 2.951, -5.194], [-4.156, 5.901, -3.117], [-2.078, 7.249, -3.117], [4.156, 5.901, -3.117], [-6.233, 7.249, -3.117], [0.0, 5.901, -3.117], [2.078, 7.249, -3.117], [-4.156, 4.554, -1.039], [-4.156, 10.455, -1.039], [0.0, 4.554, -1.039], [-2.078, 8.852, -1.039], [2.078, 2.951, -1.039], [-2.078, 2.951, -1.039], [-4.156, 5.901, 1.039], [-2.078, 7.249, 1.039], [4.156, 5.901, 1.039], [-6.233, 7.249, 1.039], [0.0, 5.901, 1.039], [2.078, 7.249, 1.039], [-4.156, 4.554, 3.117], [-4.156, 10.455, 3.117], [0.0, 4.554, 3.117], [-2.078, 8.852, 3.117], [-6.233, 8.852, 3.117], [-2.078, 2.951, 3.117], [-4.156, 5.901, 5.194], [-2.078, 7.249, 5.194], [4.156, 5.901, 5.194], [-6.233, 7.249, 5.194], [0.0, 5.901, 5.194], [2.078, 7.249, 5.194], [-4.159, 4.531, 7.225], [-4.162, 10.44, 7.252], [0.004, 4.553, 7.288], [-2.09, 8.845, 7.269], [-2.072, 2.942, 7.288], [-6.238, 8.825, 7.31], [-4.177, 5.893, 9.264], [-4.146, 11.71, 9.373], [-0.001, 5.896, 9.378], [-2.086, 7.233, 9.351], [2.1, 7.193, 9.34], [-6.251, 7.239, 9.408], [-4.201, 4.39, 11.216], [-2.363, 8.9, 11.373], [-2.023, 2.912, 11.374], [-6.158, 8.9, 11.49], [0.009, 4.562, 11.469], [-4.243, 10.686, 11.574], [-3.375, 6.133, 13.023], [-5.765, 7.377, 13.975], [-0.133, 5.658, 14.097], [-2.332, 2.572, 14.213], [-2.576, 9.51, 14.338], [-2.367, 4.96, 15.098], [-0.392, 7.958, 15.274], [-6.665, 5.803, 15.736], [-4.562, 8.71, 15.776], [-0.596, 1.058, 16.02], [1.87, 4.508, 16.026], [-4.553, 4.399, 16.2], [-2.549, 7.19, 16.243], [-5.67, 7.275, 17.577], [-1.387, 4.225, 17.366], [-3.522, 10.199, 17.577], [0.543, 7.28, 17.497], [-5.403, 4.929, 18.543], [-1.315, 1.931, 18.381], [-3.361, 7.821, 18.546], [0.786, 4.937, 18.386], [0.886, 2.638, 19.404], [-3.111, 5.461, 19.337], [2.999, 5.54, 19.39], [-1.121, 8.506, 19.446], [-6.348, 5.572, 20.763], [-2.148, 2.561, 20.718], [-4.254, 8.475, 20.786], [-0.083, 5.542, 20.717], [-6.518, 7.895, 21.715], [-2.313, 4.877, 21.682], [-4.442, 10.814, 21.694], [-0.233, 7.854, 21.718], [-0.448, 1.336, 22.645], [-4.585, 4.3, 22.603], [1.605, 4.317, 22.646], [-2.494, 7.208, 22.643], [-5.644, 7.282, 24.011], [-1.463, 4.267, 23.995], [-3.57, 10.166, 23.966], [0.606, 7.243, 24.028], [-5.482, 4.94, 24.868], [-1.274, 1.937, 24.971], [-3.382, 7.856, 24.944], [0.77, 4.906, 24.988]]}}], "notes_on_the_results": {"notes": ["the search could add or remove atoms at the chemical potentials given, as if from a reservoir, and the interface energy includes what that gained; had the two crystals been their only source, with pure elements left over or the alloy's proportions shifted, the same cells would give 0.94 J/m², or less if those elements reacted in turn"]}, "run_times": ["structure search with the learned potential PET-MAD, 4 runs (118 to 167 atoms): 336 to 648 s each on 16 vCPUs (AMD EPYC, Intel Xeon).", "r²SCAN relaxation in our DFT code, 3 runs (118 to 167 atoms): 128 to 278 s each on 16 vCPUs (AMD EPYC, Intel Xeon).", "r²SCAN single point in our DFT code (118 atoms): 888 s on 16 vCPUs (AMD EPYC).", "r²SCAN single point in our DFT code, 2 runs (140 to 167 atoms): 135 to 181 s each on 60 vCPUs (AMD EPYC)."]}